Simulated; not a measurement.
{"formula": "LiGaS2", "space_group": "Pna2_1", "property": "phonon spectrum", "method": {"name": "harmonic phonons by finite displacements in r²SCAN", "program": "The DFT code for the forces and phonopy 4.13 for the interpolation, with our own scripts for the force constants and sums", "known_error": "In our tests of r²SCAN on insulators without moments, the highest optical frequency at Γ, without any longitudinal shift, was typically 1.3% from the measured one (91 crystals) and the entropy at 298 K 1.2% (62), with nine in ten within about 6 and 4%, but one soft polar mode was 30% too low."}, "notes": ["The force constants are from frozen waves at 8 distinct wavevectors, on a superlattice that is at least 12 Å across.", "The LO–TO splitting is from Born charges and ε∞ found by perturbation theory with r²SCAN.", "The optical frequencies at Γ are without the shift of the longitudinal modes.", "The sums over the modes are given whether or not the crystal survives to each temperature, and leave out anharmonicity and thermal expansion.", "An instability between the calculated wavevectors could be missed, as could a weak one to a uniform strain.", "The Debye temperature is that of a Debye spectrum with the same mean frequency, and can lie far from the usual one, which rests on the sound waves.", "The dispersion's lines are in the reciprocal axes of the conventional cell, and run from Γ up to the wave that doubles the primitive cell. A point with * is interpolated, which is least sure for the lowest branches, and can make a real mode imaginary. At ζ = 0 the longitudinal modes have their shift for that direction.", "Wavevectors q are in the reciprocal axes of the conventional cell.", "The remaining notes are on the crystal's structure and ground state.", "The gap in r²SCAN is typically 20 to 30% too narrow, by our tests."], "structure": {"cell": {"a": 6.532, "b": 7.87, "c": 6.244}, "sites": [["Li", "4a", 0.0854, 0.1224, 0], ["Ga", "4a", 0.0734, 0.626, 0.0037], ["S", "4a", 0.0663, 0.6163, 0.3699], ["S", "4a", 0.0944, 0.1363, 0.3892]], "relaxed_in": "r²SCAN", "starting_structure": "a measured one from the Crystallography Open Database"}, "values": {"has_imaginary_modes": false, "highest_frequency_cm-1": 443, "optical_frequencies_at_gamma_cm-1": [79, 82, 85, 101, 122, 123, 126, 127, 139, 148, 149, 158, 162, 165, 175, 192, 202, 270, 278, 291, 307, 310, 315, 332, 337, 339, 344, 345, 350, 353, 354, 354, 358, 359, 363, 365, 365, 367, 368, 370, 375, 375, 383, 385, 401], "highest_longitudinal_frequency_at_gamma_cm-1": 443, "frequencies_at_zone_boundary_cm-1": {"q = (0, 1/2, 0)": [58, 58, 60, 60, 84, 84, 118, 118, 130, 130, 138, 138, 152, 152, 158, 158, 174, 174, 181, 181, 265, 265, 298, 298, 311, 311, 330, 330, 341, 341, 348, 348, 352, 352, 360, 360, 366, 366, 368, 368, 369, 369, 375, 375, 379, 379, 428, 428], "q = (0, 0, 1/2)": [60, 60, 65, 65, 92, 92, 102, 102, 110, 110, 112, 112, 144, 144, 151, 151, 168, 168, 212, 212, 278, 278, 305, 305, 329, 329, 337, 337, 341, 341, 348, 348, 350, 350, 356, 356, 363, 363, 365, 365, 372, 372, 375, 375, 392, 392, 416, 416], "q = (1/2, 0, 0)": [62, 62, 67, 67, 78, 78, 112, 112, 122, 122, 133, 133, 138, 138, 156, 156, 164, 164, 196, 196, 275, 275, 300, 300, 325, 325, 327, 327, 344, 344, 347, 347, 352, 352, 356, 356, 359, 359, 367, 367, 372, 372, 378, 378, 380, 380, 419, 419], "q = (1/2, 1/2, 0)": [66, 66, 69, 69, 102, 102, 117, 117, 126, 126, 126, 126, 147, 147, 157, 157, 169, 169, 181, 181, 264, 264, 308, 308, 309, 309, 332, 332, 345, 345, 346, 346, 351, 351, 354, 354, 361, 361, 362, 362, 372, 372, 378, 378, 390, 390, 423, 423], "q = (0, 1/2, 1/2)": [71, 71, 74, 74, 91, 91, 106, 106, 117, 117, 124, 124, 142, 142, 154, 154, 172, 172, 197, 197, 267, 267, 306, 306, 321, 321, 336, 336, 337, 337, 344, 344, 352, 352, 361, 361, 365, 365, 368, 368, 370, 370, 377, 377, 389, 389, 424, 424], "q = (1/2, 0, 1/2)": [82, 82, 82, 82, 101, 101, 101, 101, 111, 111, 111, 111, 132, 132, 132, 132, 185, 185, 185, 185, 297, 297, 297, 297, 334, 334, 334, 334, 342, 342, 342, 342, 355, 355, 355, 355, 361, 361, 361, 361, 380, 380, 380, 380, 405, 405, 405, 405], "q = (1/2, 1/2, 1/2)": [86, 86, 89, 89, 92, 92, 96, 96, 120, 120, 128, 128, 139, 139, 142, 142, 181, 181, 181, 181, 283, 283, 287, 287, 333, 333, 337, 337, 344, 344, 348, 348, 349, 349, 352, 352, 360, 360, 366, 366, 377, 377, 378, 378, 405, 405, 412, 412]}, "dispersion_cm-1": {"(ζ, 0, 0)": {"ζ = 0": [0, 0, 0, 79, 82, 85, 101, 122, 123, 126, 127, 139, 149, 154, 157, 162, 165, 175, 194, 202, 270, 278, 291, 307, 310, 315, 332, 337, 339, 345, 350, 353, 354, 354, 357, 358, 359, 363, 365, 367, 368, 370, 370, 375, 383, 385, 401, 431], "ζ = 1/4*": [32, 37, 61, 79, 82, 92, 99, 114, 118, 124, 129, 134, 141, 145, 153, 161, 165, 173, 196, 200, 271, 278, 293, 307, 312, 320, 331, 332, 346, 347, 347, 351, 354, 354, 355, 356, 358, 361, 366, 367, 367, 373, 375, 376, 381, 383, 408, 427], "ζ = 1/2": [62, 62, 67, 67, 78, 78, 112, 112, 122, 122, 133, 133, 138, 138, 156, 156, 164, 164, 196, 196, 275, 275, 300, 300, 325, 325, 327, 327, 344, 344, 347, 347, 352, 352, 356, 356, 359, 359, 367, 367, 372, 372, 378, 378, 380, 380, 419, 419]}, "(0, ζ, 0)": {"ζ = 0": [0, 0, 0, 79, 82, 85, 101, 122, 123, 126, 127, 139, 148, 150, 157, 162, 165, 175, 192, 202, 270, 278, 291, 307, 311, 318, 332, 337, 339, 344, 345, 350, 353, 354, 357, 359, 361, 363, 365, 367, 367, 370, 375, 375, 378, 385, 401, 443], "ζ = 1/4*": [31, 31, 50, 78, 79, 91, 106, 116, 125, 130, 135, 140, 145, 151, 157, 164, 167, 171, 188, 195, 267, 272, 293, 304, 310, 322, 322, 337, 340, 342, 347, 349, 352, 353, 359, 359, 365, 365, 366, 366, 368, 370, 375, 375, 378, 382, 412, 439], "ζ = 1/2": [58, 58, 60, 60, 84, 84, 118, 118, 130, 130, 138, 138, 152, 152, 158, 158, 174, 174, 181, 181, 265, 265, 298, 298, 311, 311, 330, 330, 341, 341, 348, 348, 352, 352, 360, 360, 366, 366, 368, 368, 369, 369, 375, 375, 379, 379, 428, 428]}, "(0, 0, ζ)": {"ζ = 0": [0, 0, 0, 79, 82, 85, 101, 122, 123, 126, 127, 139, 148, 149, 162, 162, 165, 175, 192, 202, 270, 278, 291, 309, 310, 315, 332, 337, 340, 344, 345, 353, 353, 354, 358, 359, 363, 365, 365, 367, 368, 370, 375, 375, 383, 385, 401, 431], "ζ = 1/4*": [34, 37, 68, 77, 81, 91, 95, 110, 115, 118, 120, 134, 137, 148, 150, 152, 156, 193, 198, 209, 278, 282, 283, 314, 320, 321, 331, 340, 340, 344, 348, 350, 352, 354, 354, 360, 362, 363, 363, 367, 369, 370, 375, 375, 386, 398, 398, 428], "ζ = 1/2": [60, 60, 65, 65, 92, 92, 102, 102, 110, 110, 112, 112, 144, 144, 151, 151, 168, 168, 212, 212, 278, 278, 305, 305, 329, 329, 337, 337, 341, 341, 348, 348, 350, 350, 356, 356, 363, 363, 365, 365, 372, 372, 375, 375, 392, 392, 416, 416]}}, "density_of_states": {"bin_width_cm-1": 25, "percent_of_modes": [0, 1, 4, 8, 8, 9, 6, 4, 1, 0, 2, 4, 5, 14, 21, 8, 4, 1]}, "mean_frequency_cm-1": 256, "mean_frequency_by_element_cm-1": {"Li": 336, "Ga": 184, "S": 253}, "debye_temperature_of_the_mean_frequency_K": 491, "widest_gap_cm-1": 52, "branch_groups": [{"branches": 20, "range_cm-1": [0, 212], "kinetic_energy_percent": {"S": 52, "Ga": 41}}, {"branches": 28, "range_cm-1": [264, 443], "kinetic_energy_percent": {"S": 49, "Li": 38, "Ga": 14}}], "zero_point_energy_meV_per_atom": 47.6, "vibrational_free_energy_meV_per_atom": {"50 K": 47, "100 K": 45, "200 K": 32, "298 K": 11, "600 K": -96, "1000 K": -295}, "vibrational_entropy_J_per_K_mol_atoms": {"50 K": 2.1, "100 K": 7.1, "200 K": 17.2, "298 K": 25.2, "600 K": 41.3, "1000 K": 53.8}, "isochoric_heat_capacity_J_per_K_mol_atoms": {"50 K": 4.4, "100 K": 10.5, "200 K": 18.5, "298 K": 21.6, "600 K": 24.0, "1000 K": 24.6}, "isochoric_specific_heat_at_298_K_J_per_g_K": 0.613, "mean_on_site_force_constant_N_per_m": {"Li": 49, "Ga": 189, "S": 144}, "rms_displacement_along_one_axis_at_298_K_Å": {"Li": 0.139, "Ga": 0.098, "S": 0.104}, "rms_displacement_along_one_axis_at_0_K_Å": {"Li": 0.091, "Ga": 0.044, "S": 0.054}, "rms_displacement_by_axis_at_298_K_Å": {"Li": {"a": 0.14, "b": 0.135, "c": 0.142}, "Ga": {"a": 0.097, "b": 0.099, "c": 0.099}, "S": {"a": 0.107, "b": 0.102, "c": 0.104}}}, "measured": ["The measured heat capacity is 22.52 J/(K·mol of atoms), at 300 K (quoted by Kurus et al., 2021).", "A measured heat capacity is at constant pressure, and so tends to lie above one at constant volume. It also includes any share of the spins and of the conduction electrons.", "Measured: heat capacity 90.08 J/(mol K) (300 K, DSC)."], "ground_state": {"method": "r²SCAN", "program": "dft", "energy_above_hull_meV_per_atom": 0, "magnetic_order": "none"}, "notes_on_the_results": {"notes": ["The zone's boundary is listed only where a wave doubles the cell. The softest mode there has 56% of its kinetic energy on Ga and 40% on S. Ga moves furthest."]}, "run_times": {"this_property": ["r²SCAN single point, 25 runs (16 atoms, 32 k-points): 11 to 17 s each on 4 vCPUs (AMD EPYC), summing to 6.0 min.", "r²SCAN single point, 84 runs (32 atoms, 16 k-points): 7 to 15 s each on 16 vCPUs (AMD EPYC), summing to 15 min.", "r²SCAN DFPT permittivity and Born charges with their ground state (16 atoms, 36 k-points, further k-points of its own for the field's response): 17 s on 16 vCPUs (AMD EPYC).", "phonopy, phonon spectrum and thermal properties from given force constants (16 atoms): 3 s on 4 vCPUs (AMD EPYC).", "phonopy, phonon density of states from given force constants (16 atoms): 2 s on 4 vCPUs (AMD EPYC).", "phonopy, phonon dispersion from given force constants (16 atoms): 2 s on 4 vCPUs (AMD EPYC).", "Together these used 4.6 vCPU-hours."]}}